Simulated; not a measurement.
{"property": "migration barrier of a dopant or an impurity", "host": "YF3", "host_structure": "orthorhombic", "guest": "B", "defect": "interstitial B", "charge": 3, "unpaired_electrons": 0, "choice_of_charge": "A rough first look in r²SCAN tried the charges +3, +1 and −1. This one was taken as the lowest of those over part of the gap. It needn't be the stable one at a given Fermi level.", "definition": "The highest point of the lowest path that was found on which the guest can travel without end in at least one direction, counted from the defect's lowest form (a form is a relaxed local minimum), at a fixed charge and spin. As for diffusion in equilibrium, the path needn't pass through that form, though a guest that starts there has to get out of it first. The guest may take a host atom's site while that atom stays beside it (within 3.3 Å for the lowest form, unless the path has a lower one, and about 4.6 Å on the way, or 0.3 Å more in the larger cell). It leaves out the energy to form the defect, and any trapping at others.", "method": "Plane-wave PAW DFT in our DFT code, on the host's r²SCAN lattice, with the supercell fixed and all atoms free. Forms were relaxed from many starts and joined by climbing-image elastic bands, in r²SCAN at 420 eV, in 64 sites with one mean-value k-point. The search then went on from its low forms and hops in 256 sites with the Γ point. In all it took 128 relaxations and 92 bands in r²SCAN. r²SCAN's barrier is from single points on the deciding structures, at 520 eV with one mean-value k-point. HSE06's adds to each of those the change from r²SCAN to HSE06 in the 64-site cell, where both relaxed the forms and the bands. HSE06 had no search of its own. The barrier has no spin polarisation. Single points at 420 eV, with the searches' k-points, then tested the lowest form and the highest saddle against r²SCAN's triplet and, if that lay under 2.5 eV above, against a start with opposite spins. Warnings about magnetism can come from those. A charged cell has a uniform background, and no correction, which would nearly cancel in a barrier. There is no zero-point, thermal, spin–orbit or added dispersion term.", "known_errors": "Against measured barriers of interstitials, r²SCAN missed 13 in covalent semiconductors, mostly silicon, by 0.11 eV on average (at worst 0.75 too low); 5 of H, Li and He in TiO₂, SnO₂ and In₂O₃ by 0.42 eV on average (at worst 1.15 too low); and 10 loosely measured ones, most in nitrides, by 0.43 eV on average (at worst 1.15 too low). HSE06 did about as well. None was of a halogen or in HfO₂, ZrO₂ or Al₂O₃, and a measured barrier can include trapping or be along a harder direction. The search can miss a lower form or path. A second one, with other random starts and twice the effort, moved 3 of 97 barriers by over 0.1 eV. VASP, on the same structures, came within 0.02 eV of 18 r²SCAN barriers of closed-shell defects in hosts with a gap, on average, and 0.11 at worst.", "migration_barrier_eV": {"r2SCAN": 1.24, "HSE06": 1.32}, "r2SCAN_barrier_is_for_travel": "along [0 1 0]", "directions": {"about": "These are r²SCAN's as relaxed, and those by extent count from form A. Directions and planes are in the conventional cell, and stand for their equivalents, which together may span more dimensions than one path does. All but the lowest had a lighter search, and so are upper bounds.", "r2SCAN_barriers_by_extent_of_travel_eV": {"along [0 1 0]": 1.24, "in all three dimensions": 1.62}}, "path": {"about": "Structures and energies here are r²SCAN's as relaxed, before the final single points, and energies count from form A. A letter stands for all of a form's copies by symmetry, and a hop may be taken either way. Up to five of the lowest forms are listed, with those on the path. Other atoms than those named may lie well off their sites.", "forms": {"A": {"r2SCAN_energy_eV": 0.0, "is": "B between the sites. Nearest to the guest are 4 F at 1.38 to 1.41 Å."}, "B": {"r2SCAN_energy_eV": 0.05, "is": "B between the sites. Nearest to the guest are 4 F at 1.38 to 1.41 Å."}, "C": {"r2SCAN_energy_eV": 0.22, "is": "B between the sites. Nearest to the guest are 4 F at 1.37 to 1.41 Å."}, "D": {"r2SCAN_energy_eV": 0.25, "is": "B between the sites. Nearest to the guest are 4 F at 1.40 to 1.42 Å."}, "E": {"r2SCAN_energy_eV": 0.65, "is": "B between the sites, with a displaced Y atom 2.8 Å from it. Nearest to the guest are 4 F at 1.37 to 1.43 Å."}}, "hops": [{"hop": 1, "between": ["A", "C"], "largest_moves": "B by 1.1 Å", "r2SCAN_energies_along_it_eV": [0.0, 0.14, 0.94, 0.34, 0.22]}, {"hop": 2, "between": ["B", "A"], "largest_moves": "B by 1.1 Å", "r2SCAN_energies_along_it_eV": [0.05, 0.28, 1.24, 0.23, 0.0], "is_the_highest": true}, {"hop": 3, "between": ["D", "B"], "largest_moves": "B by 0.9 Å", "r2SCAN_energies_along_it_eV": [0.25, 1.09, 0.6, 0.15, 0.05]}, {"hop": 4, "between": ["D", "B"], "largest_moves": "B by 0.9 Å", "r2SCAN_energies_along_it_eV": [0.25, 0.75, 0.37, 0.09, 0.05]}], "a_sequence_of_hops_that_repeats": [1, 1, 2, 3, 4, 2], "at_the_highest_saddle": "Nearest to the guest are 3 F at 1.33 to 1.35 Å and 2 F at 2.05 to 2.06 Å."}, "r2SCAN_as_relaxed_by_sites_in_the_supercell_eV": {"64": 1.3, "256": 1.24, "64, for the larger cell's form and saddle": 1.17}, "structures": {"about": "The cells are the host's r²SCAN ones. The atoms are those within 4.5 Å of the guest, in Å from it, as r²SCAN relaxed them. The saddle needn't lie beside the lowest form.", "space_group": "Pnma (62)", "conventional_cell_ang": [[6.374, 0.0, 0.0], [0.0, 6.862, 0.0], [0.0, 0.0, 4.377]], "supercell_ang": [[12.748, 0.0, -8.754], [-12.748, 0.0, -8.754], [0.0, 13.723, 8.754]], "lowest_form": ["B 0.00 0.00 0.00", "F 1.17 0.73 0.08", "F -0.47 -0.39 1.25", "F 0.20 -1.14 -0.77", "F -0.99 0.75 -0.66", "F -0.72 2.12 1.41", "Y 0.69 1.36 -2.34", "F -2.66 -1.15 0.26", "F 1.16 -2.50 1.11", "Y -1.05 -2.79 0.51", "F 2.26 -0.28 -2.04", "Y -2.75 0.98 1.18", "F -0.79 -0.22 -3.07", "F 0.37 3.03 -0.89", "F 2.25 -0.29 2.32", "Y 0.49 1.01 3.06", "F -1.90 -2.52 -1.78", "Y 2.28 -2.54 -1.23", "F 3.44 -1.17 0.19", "F 0.28 -1.22 3.49", "F -1.75 0.81 3.28", "F 0.36 -3.76 -0.93", "F 2.28 2.17 2.32", "F -1.06 2.29 -3.08", "F 2.61 2.26 -1.98", "Y 3.77 0.93 1.08", "F -1.96 -2.49 2.52", "F -2.77 2.97 0.17", "F 1.17 -2.46 -3.17", "F -3.82 -0.33 -1.96", "Y -0.96 4.36 0.51"], "highest_saddle": ["B 0.00 0.00 0.00", "F 0.95 -0.93 -0.01", "F -0.83 0.08 1.05", "F -0.16 0.76 -1.10", "F 0.82 1.73 0.73", "F -1.40 -1.20 -0.92", "Y -1.45 2.46 0.18", "Y 0.27 -1.61 -2.40", "F 2.00 -0.12 2.15", "F -0.97 -2.52 1.19", "F 1.95 -0.06 -2.23", "F -3.01 0.83 -0.02", "Y 0.17 -1.44 2.87", "F 3.18 0.78 -0.06", "F -0.01 0.81 3.25", "Y 2.04 2.17 -1.54", "Y -2.99 -1.36 0.82", "F -1.13 -0.10 -3.33", "F 0.11 3.37 -1.12", "F 0.09 -3.42 -1.12", "F -2.22 2.19 -2.03", "F -2.26 2.13 2.23", "F -2.04 -1.20 3.02", "Y 3.50 -1.33 0.86", "F 1.98 -2.57 2.07", "F 2.21 -2.61 -2.21", "F 0.85 2.08 -3.42", "Y 1.90 2.08 2.99", "F -1.27 -2.66 -3.39"]}, "warnings_in_any_run_including_those_set_aside": {"cutoff_below_recommended": "The cutoff of 420 eV is below the recommended 500 eV.", "lost_moment": "An atom or the cell lost its initial magnetic moment.", "neb_end_point": "The first end point is at least 0.359 eV higher than another geometry on the same side of the energy maximum, so the barrier from this end point is underestimated."}, "run_times": ["a first look at one charge, with several r²SCAN relaxations side by side, in our DFT code (65 atoms): 238 s on 16 vCPUs (AMD EPYC).", "a stretch of the search, which is many r²SCAN relaxations and elastic bands, in our DFT code, 3 runs (65 to 257 atoms): 1,538 to 2,308 s each on 16 vCPUs (AMD EPYC).", "r²SCAN single point, in our DFT code, 2 runs (65 atoms): 16 to 20 s each on 16 vCPUs (AMD EPYC).", "r²SCAN single point, at the higher cutoff and on the finer mesh, in our DFT code, 4 runs (257 atoms): 71 to 80 s each on 16 vCPUs (AMD EPYC).", "relaxations in r²SCAN and then in HSE06, in our DFT code, 2 runs (65 atoms): 48 to 55 s each on 16 vCPUs (AMD EPYC).", "elastic bands in r²SCAN and then in HSE06, with their ends' relaxations, in our DFT code, 2 runs (65 atoms): 170 to 189 s each on 16 vCPUs (AMD EPYC).", "HSE06 single point, in our DFT code (65 atoms): 29 s on 16 vCPUs (AMD EPYC).", "r²SCAN single points that test a closed shell against spin-polarised states, in our DFT code, 3 runs (65 to 257 atoms): 38 to 314 s each on 16 vCPUs (AMD EPYC)."]}